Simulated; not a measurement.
{"formula": "SrMoF6", "space_group": "R-3", "property": "refractive index and optical absorption", "method": {"name": "r²SCAN+U by independent particles, moved to HSE06's gap, without excitons, local fields, phonons or spin–orbit coupling", "program": "dft", "known_error": "We have no test on magnets, and in our tests on 54 other crystals with direct gaps over 1.2 eV, it missed the refractive index measured below the gap by 3% on average."}, "notes": ["Those differ slightly, which adds to the error of any difference between the runs, and can by itself fail a check.", "In a magnet one shift for all transitions is crude, and those within an ion's own shell, which colour many such crystals, are missing.", "The onsets share the error of HSE06's gap. In our one test on a magnet of a 4d or 5d metal HSE06's gap was about 2 eV wider than the measured one, and in 44 magnetic insulators of 3d metals it missed by 0.7 eV on average.", "Coordinates of k are in the reciprocal axes of the conventional cell.", "The remaining notes are on the crystal's structure and ground state.", "The gap in r²SCAN+U may be too narrow, but a U on Mo or W can also open a gap in a crystal that is really a metal.", "r²SCAN+U can choose the wrong magnetic order, or give one to a crystal that really has none."], "caution": "Some of these results are doubtful; see the notes after them.", "structure": {"cell": {"a": 5.499, "c": 15.843}, "sites": [["Sr", "3a", 0, 0, 0], ["Mo", "3b", 0, 0, 0.5], ["F", "18f", 0.043, 0.3871, 0.2415]], "relaxed_in": "r²SCAN+U (U = 2.7 eV on Mo)", "starting_structure": "a guess, made by putting other elements into another crystal's structure, and relaxing or resizing it with learned potentials"}, "values": {"refractive_index_at_long_wavelengths": 1.5, "electronic_permittivity": 2.26, "refractive_index_at_589_nm": 1.52, "refractive_index_at_589_nm_by_polarisation": {"across c": 1.51, "along c": 1.54}, "birefringence_at_long_wavelengths": 0.017, "birefringence_at_589_nm": 0.022, "abbe_number": null, "onset_of_direct_absorption_at_1_per_μm_eV": 5.53, "onset_above_band_gap_eV": 3.23, "onset_of_direct_absorption_at_10_per_μm_eV": 5.79, "direct_absorption_at_589_nm_per_μm": 0, "efficiency_of_an_ideal_solar_cell_0.5_μm_thick_by_direct_absorption_percent": 1.3}, "ground_state": {"method": "r²SCAN+U", "program": "dft", "energy_above_hull_meV_per_atom": 14, "magnetic_order": "ferromagnetic", "kind_of_order_is_decided_in_this_method": false}, "notes_on_the_results": {"notes": ["Every transition is moved up by 0.35 eV, which makes the least direct gap 2.37 eV, as in HSE06. The band gap in HSE06 is 2.30 eV, and without phonons nothing is absorbed between the two.", "The transition across r²SCAN+U's least direct gap, at a point near k = (0.14, 0.06, 1), is forbidden or nearly so: its Kane energy 2|p|²/m is under 0.01 eV. No transition at that point up to 3.0 eV higher has a mean Kane energy of 1 eV.", "Direct absorption that is under 1 per μm, but can still matter in a thick piece, begins at the least direct gap of 2.37 eV.", "Some polarisation reaches 1 per μm at 2.39 eV, but from 2.47 to 5.52 eV none does, and only at 5.53 eV do they all. By axis, it is first reached at 5.53 eV across c and 2.39 eV along c. In between, the strongest absorption falls back to 0.00 per μm, at 2.64 eV.", "Up to 9 eV, the mean ε₂, smoothed, has peaks of 1.5 at 6.0 eV, 1.2 at 7.0 eV and 1.7 at 8.2 eV.", "The mean index doesn't rise from 656 nm to 486, where it is 1.52 and 1.52, so it has no Abbe number.", "Sunlight (AM1.5G) offers 9.0 mA/cm² above the band gap of 2.30 eV, of which a film 500 nm thick on a mirror, with no reflection at its front, absorbs 0.7 by direct transitions. With only the radiative loss of a perfect absorber with that gap, a film's efficiency would be 1.3%.", "A weaker band lies below the main absorption, and the onset at 1 per μm may be either's.", "The remaining notes are on the crystal's structure and ground state.", "The crystal lies 14 meV per atom above another structure of this formula, one built by analogy with a form of SrCrF₆, in space group P-1.", "The magnetic order is undecided, since the lowest states are too close to rank with confidence.", "The gap depends on the order: in r²SCAN+U and on the same k-points, another state, with opposed spins and no net moment, has a gap that is 0.08 eV wider."]}, "run_times": {"this_property": ["HSE06 single point with band energies (8 atoms, 4×4×4 k-mesh, bands at 1 k-point, spin-polarised): 27 s on 16 vCPUs (AMD EPYC).", "PBEsol+U single point, 2 runs (8 atoms, 25 k-points, spin-polarised): 7 s each on 4 vCPUs (AMD EPYC).", "PBEsol+U search for the lowest filling of the orbitals (8 atoms, 25 k-points, spin-polarised, light settings): 16 s on 4 vCPUs (AMD EPYC).", "HSE06 single point with band energies (8 atoms, 4×4×4 k-mesh, bands at 1 k-point, spin-polarised): 40 s on 16 vCPUs (AMD EPYC).", "r²SCAN+U single point with independent-particle optics, 2 runs (8 atoms, 400 k-points, spin-polarised): 16 s (1 k-point for the optics, 23 empty bands) and 85 s (39 empty bands) on 16 vCPUs (AMD EPYC).", "Together these used 47 vCPU-minutes."]}}